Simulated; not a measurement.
{"formula": "Pd3Te4", "space_group": "Fd-3m", "property": "phonon-limited electrical resistivity", "method": {"name": "Harmonic phonons and their coupling to the electrons by linear response in PBEsol, with spin–orbit coupling, and then the Boltzmann equation, whose result our own script scales to the converged plasma energy", "program": "dft", "known_error": "In our tests on 16 heavy metals it gave 0.6 to 1.3 times the measured resistivities, and typically 0.85 times."}, "notes": ["The mesh of phonons stands for a supercell 11 Å wide. The electrons' smearing of 0.4 eV, with which the phonons were calculated, can hide a weak charge-density wave. For the sums over the Fermi surface, the phonons and their coupling were interpolated onto a much denser mesh.", "The wire is a square one along an edge of the cubic cell, whose walls scatter every electron diffusely. Wires in other directions may differ: in our two tests on cubic metals, they gave up to 7% more in NiAl, and about twice as much in ReO₃.", "Spin fluctuations are left out, and if they are strong here they would add to the resistivity.", "In our tests on 19 superconductors, which were without spin–orbit coupling, λ in PBEsol missed the value inferred from experiment by a factor of 1.4 on average.", "It's in PBEsol since we don't run r²SCAN's linear response with spin–orbit coupling."], "caution": "Some of these results are doubtful; see the notes after them.", "structure": {"origin_choice": 2, "cell": {"a": 11.192}, "sites": [["Pd", "8a", 0.125, 0.125, 0.125], ["Pd", "16d", 0.5, 0.5, 0.5], ["Te", "32e", 0.2594, 0.2594, 0.2594]], "relaxed_in": "r²SCAN+rVV10", "starting_structure": "a calculated one from the Alexandria database"}, "values": {"resistivity_300K_microohm_cm": 46, "resistivity_rise_300K_percent_per_K": 0.35, "resistivity_77K_microohm_cm": 9.1, "resistivity_of_8nm_wire_along_best_of_three_axes_300K_microohm_cm": 60, "current_weighted_mean_free_path_300K_nm": 4.4, "drude_lifetime_300K_fs": 8.7, "electronic_thermal_conductivity_by_wiedemann_franz_300K_W_per_m_K": 16, "plasma_energy_eV": 3.5, "root_mean_square_fermi_speed_1e6_m_per_s": 0.42, "states_of_both_spins_at_fermi_level_per_eV_per_atom": 0.64, "electron_phonon_coupling_lambda": 0.47, "transport_electron_phonon_coupling": 0.47, "phonon_energy_below_which_half_of_the_transport_coupling_lies_meV": 10, "phonon_energy_below_which_half_of_the_resistivity_at_77K_lies_meV": 8.7}, "ground_state": {"method": "r²SCAN+rVV10", "program": "dft", "energy_above_hull_meV_per_atom": 41, "magnetic_order": "none"}, "notes_on_the_results": {"notes": ["The values aren't for the structure given, but for the one to which it relaxes again in PBEsol without dispersion forces or spin–orbit coupling, where its volume is 1.5% smaller.", "The density of states is averaged over much less than 0.1 eV, and a mean over that range differs from it.", "In μΩ cm, the resistivity is 1207 times the transport coupling, λ_tr, over the square of the plasma energy in eV, times 0.98 for how fully 300 K excites the phonons, and times 1.01 for the rest: the current favours the states that scatter least, and the bands change within kT of the Fermi level. The rise with temperature and the value at 77 K are by Ziman's formula, which at 77 K lay 10 to 80% above the full Boltzmann equation in our tests.", "The mean free path isn't scaled to the converged plasma energy, and its convergence with the mesh for the Fermi surface wasn't checked. With an eighth of the points on the mesh for the Fermi surface, the resistivity comes out within 1%, and the wire's differs by under 1%. The full mesh's density of states is within 3% of the converged one. The phonons' own mesh wasn't refined. At q = (0.5, 0.5, 0.5) in the reciprocal axes of the cell that is given, where a distortion would double the primitive cell, the phonons are merely interpolated, so an instability there could be missed.", "The remaining notes are on the crystal's structure and ground state.", "Another structure of this formula, one built by analogy with a form of Ni₃Te₄, in space group C2/m, lies 29 meV per atom below the crystal."]}, "run_times": {"this_property": ["PBEsol single point, 2 runs (14 atoms): 7 s (3×3×3 k-mesh) and 15 s (7×7×7 k-mesh) on 4 vCPUs (Intel Xeon).", "PBEsol relaxation (14 atoms, 5×5×5 k-mesh, 4 steps): 16 s on 4 vCPUs (Intel Xeon).", "PBEsol+SOC DFPT electron–phonon coupling with its ground state, Boltzmann resistivity and Eliashberg equations (14 atoms, 108 k-points, 4-point q-mesh, 2,048-point fine k- and q-mesh): 59 min on 60 vCPUs (AMD EPYC).", "Together these used 59 vCPU-hours."]}}